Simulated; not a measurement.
{"material": "amorphous SiO₂/largely crystalline HfO₂ with an oxide layer of 50% B and 50% Mo", "family": "dipole layers between amorphous silica and largely crystalline hafnia", "design": {"dopant": "Mo", "codopant": "B", "share": 50}, "added_cations_1e14_per_cm2": {"B": 3.63, "Mo": 3.63}, "method": "Learned potentials made this structure. NEP89 quenched the two films, and PET-MAD relaxed them, and then, with every mass set to 25 u, melted the middle of the stack at 5000 K, held it at 3200 K for 4.5 ps, cooled it to 1400 K in 9 ps and then to 100 K, and relaxed it. r²SCAN at 500 eV (PAW, Γ point, dipole correction) then relaxed it for up to 12 steps, towards 0.12 eV/Å. Atoms tagged 0 stayed where the potentials put them, and those tagged 2 moved as one body. The undoped stacks' and crystalline oxides' values were calculated beforehand in the DFT code, with the same PAW files. A threshold shift is the vacuum step of a blank, which is the same stack with a layer of HfO₂, less this stack's.", "check_against_measurements": "This method missed its check: for six elements, differences between mean shifts were 0.32 V off, where 0.25 was allowed and predicting no change gives 0.44. That supports a large change's direction, and not its size. The other quantities are unchecked. No measured shift was compared for B. No measured shift was compared for Mo.", "limits": "There is no silicon channel, gate metal or fixed charge, and the layer was put at the interface by hand. The potentials have no explicit long-range electrostatics. PET-MAD's energies favour large dipoles more than r²SCAN's do, so it probably exaggerates differences between layers. The slab's free faces can set its gap. The melt's height is fixed by an assumed volume for each oxide, which the added thickness mostly repeats.", "note": "This is one small glass. Its step scatters from glass to glass by 0.6 to 1.2 V, depending on the layer, so only the mean of many is a prediction. A state's shares are as the DFT code divides it among the atoms, and another division would give other shares.", "zero_of_the_shifts": "The blank only adds HfO₂ to HfO₂, which should shift nothing, yet its vacuum step lies 0.26 ± 0.05 V from that of the stack with no layer, for an unknown cause. So the zero of these shifts is unsure by about that much, and those from the blank were mostly more negative than the measured ones. This layer's mean shift is negative from the blank and positive from the stack with no layer, so the calculation doesn't show which way it moves a threshold.", "threshold_shift_of_all_cells_V": {"mean": -0.224, "standard_error": 0.072, "cells": 122, "mean_from_the_stack_with_no_layer": 0.048}, "r2SCAN": {"vacuum_step_hafnia_less_silica_eV": -1.048, "slab_gap_eV": 1.975, "highest_filled_state_shares": {"O": 0.96, "Si": 0.0, "Hf": 0.04, "B": 0.0, "Mo": 0.0}, "lowest_empty_state_shares": {"O": 0.38, "Si": 0.02, "Hf": 0.0, "B": 0.01, "Mo": 0.59}, "threshold_shift_V": -0.043, "largest_force_left_eV_per_angstrom": 0.093, "dopants": {"B": {"effective_coordination_number": 2.95, "oxygen_bond_angstrom": 1.371, "share_of_its_oxygens_on_Si": 0.17, "share_of_its_oxygens_on_Hf": 0.75}, "Mo": {"effective_coordination_number": 4.21, "oxygen_bond_angstrom": 1.815, "share_of_its_oxygens_on_Si": 0.11, "share_of_its_oxygens_on_Hf": 0.68}}, "Si_O_Si_bridges": 46, "oxygens_on_one_Si": 4, "O_O_bonds": 0}, "structure_from_the_learned_potentials": {"cell_angstrom": [10.5, 10.5, 30.0], "elements": "O O O Si O O Si Si O O O O O O Si O O Si Si O O O Si O O Si Si Si Si O O O Si Si O O O O O O O O O Si O Si O O O O O O Si Si Si O Si O Si O Si O O Si O Si Si O O O O O O O Hf Hf O O O Hf O O O Hf O Hf Hf O O O O Hf O Hf O O Hf O Hf O Hf O O Hf O Hf O O O O O O Hf O O O O Hf Hf Hf O O O O O Hf O Hf O O O Hf Hf Hf O O Hf O Hf O O O O O O B O O O B O O Mo O B Mo O O O O Mo B O O O O O O O Mo", "tags": "01010100010011000111100111110000001010000111001100110011100000001111001121211112211112222111111121111222212212222111221122211112121121122122112111111111111111111111111111", "positions_angstrom": [[1.491, 1.993, 8.867], [2.205, 4.376, 10.228], [9.067, 2.102, 5.361], [4.858, 9.222, 11.658], [9.126, 8.83, 7.518], [2.596, 6.167, 12.196], [10.117, 4.784, 8.242], [3.852, 3.66, 6.53], [1.049, 8.034, 7.585], [4.992, 8.546, 10.194], [8.272, 7.332, 5.518], [5.706, 0.946, 8.088], [7.518, 2.136, 9.808], [0.346, 10.129, 8.989], [5.2, 6.271, 7.144], [8.322, 10.027, 5.323], [3.523, 3.583, 8.09], [0.793, 0.888, 9.839], [2.792, 4.664, 11.713], [2.934, 1.59, 13.067], [8.848, 8.854, 11.762], [2.605, 4.09, 5.617], [10.39, 8.672, 8.521], [1.86, 0.404, 10.97], [9.497, 6.23, 11.806], [8.583, 2.026, 11.054], [7.639, 9.883, 11.482], [8.871, 4.924, 11.091], [1.323, 4.971, 5.992], [8.034, 4.657, 5.714], [4.728, 7.453, 6.138], [4.507, 6.543, 8.592], [7.152, 0.854, 8.839], [3.943, 8.838, 6.434], [2.552, 7.679, 10.103], [4.949, 4.838, 6.44], [9.834, 4.699, 9.803], [9.481, 3.463, 7.538], [6.614, 1.457, 5.642], [8.233, 0.871, 7.62], [0.058, 4.29, 5.252], [7.354, 10.084, 9.861], [4.437, 4.38, 11.786], [3.888, 7.896, 9.226], [1.112, 4.947, 7.62], [1.286, 8.006, 5.973], [10.032, 1.565, 10.538], [3.548, 2.295, 10.439], [4.82, 10.1, 6.008], [6.773, 6.34, 7.405], [8.797, 3.454, 11.793], [10.071, 7.722, 9.768], [9.26, 3.594, 5.921], [5.319, 1.043, 6.497], [2.655, 3.071, 9.33], [3.529, 8.61, 12.4], [3.195, 1.147, 11.521], [9.29, 6.03, 7.603], [9.034, 8.709, 5.894], [0.013, 8.662, 5.244], [8.076, 6.075, 6.521], [2.578, 8.879, 5.584], [1.52, 6.485, 5.495], [8.101, 0.973, 5.997], [6.359, 9.277, 12.268], [2.372, 7.686, 11.723], [9.936, 7.733, 11.381], [0.857, 8.13, 12.056], [3.565, 8.89, 8.013], [4.25, 2.17, 6.101], [4.528, 0.285, 11.507], [8.028, 0.865, 12.047], [6.875, 5.397, 24.049], [6.9, 4.264, 20.757], [4.163, 5.634, 24.149], [2.052, 4.505, 18.8], [5.08, 0.994, 17.817], [0.838, 9.997, 20.629], [4.441, 8.513, 16.887], [4.28, 1.732, 24.189], [8.187, 0.283, 24.191], [5.98, 6.87, 17.584], [1.864, 3.476, 20.572], [7.54, 8.593, 20.31], [7.671, 1.138, 16.823], [6.945, 7.325, 23.363], [1.381, 3.59, 22.58], [5.242, 7.347, 24.582], [10.461, 3.515, 24.168], [5.976, 7.261, 20.174], [5.321, 2.5, 15.532], [9.239, 10.225, 17.235], [0.728, 6.109, 14.403], [2.726, 9.319, 17.425], [8.195, 1.547, 21.919], [0.922, 2.882, 18.217], [9.538, 9.105, 23.984], [9.448, 3.386, 20.199], [9.282, 5.406, 20.304], [0.427, 9.213, 17.958], [8.1, 1.931, 19.954], [8.004, 8.083, 24.756], [8.29, 6.208, 22.218], [9.153, 5.134, 23.743], [5.67, 1.981, 22.756], [4.11, 4.282, 15.894], [2.694, 2.141, 23.107], [4.874, 5.422, 22.334], [9.533, 0.904, 19.067], [2.309, 5.047, 23.586], [2.958, 0.024, 24.348], [8.462, 9.038, 22.274], [6.365, 3.903, 22.601], [0.233, 1.21, 16.312], [4.003, 5.427, 19.305], [3.163, 3.167, 17.382], [10.236, 6.794, 24.229], [4.153, 8.961, 23.818], [0.707, 8.236, 19.689], [0.926, 1.59, 19.833], [4.61, 3.682, 24.663], [5.471, 0.042, 24.309], [7.998, 3.322, 23.647], [0.535, 5.706, 19.357], [2.18, 7.227, 21.066], [6.14, 5.104, 18.968], [2.437, 7.603, 18.57], [9.365, 1.826, 23.526], [7.239, 5.206, 10.808], [0.186, 0.377, 24.136], [7.401, 5.938, 15.582], [3.896, 7.349, 20.004], [6.807, 0.142, 22.683], [8.01, 7.237, 16.996], [3.745, 9.463, 19.596], [2.856, 7.375, 24.044], [1.667, 0.245, 22.615], [2.811, 0.944, 20.751], [1.273, 6.852, 22.837], [5.778, 8.796, 22.415], [0.362, 1.795, 21.978], [0.071, 5.199, 22.118], [0.815, 8.821, 22.952], [5.563, 4.175, 17.254], [2.827, 0.45, 16.03], [6.877, 5.374, 14.521], [9.426, 7.59, 20.269], [2.476, 2.951, 14.997], [8.649, 8.838, 15.99], [2.475, 2.73, 13.638], [1.818, 8.208, 15.913], [9.968, 6.611, 16.857], [6.01, 5.27, 12.221], [3.388, 9.569, 21.95], [3.363, 10.201, 20.676], [6.136, 2.084, 17.086], [2.075, 3.761, 12.832], [8.042, 8.896, 18.409], [6.866, 2.928, 18.71], [5.572, 4.879, 14.225], [1.886, 1.797, 16.7], [4.88, 7.222, 16.793], [6.936, 10.494, 20.501], [5.498, 6.851, 12.216], [8.031, 5.821, 18.716], [2.016, 5.266, 16.757], [4.27, 6.275, 16.043], [7.564, 5.286, 13.314], [2.053, 0.708, 18.274], [1.028, 6.597, 15.981]]}, "structure_after_r2SCAN": {"cell_angstrom": [10.5, 10.5, 30.0], "elements": "O O O Si O O Si Si O O O O O O Si O O Si Si O O O Si O O Si Si Si Si O O O Si Si O O O O O O O O O Si O Si O O O O O O Si Si Si O Si O Si O Si O O Si O Si Si O O O O O O O Hf Hf O O O Hf O O O Hf O Hf Hf O O O O Hf O Hf O O Hf O Hf O Hf O O Hf O Hf O O O O O O Hf O O O O Hf Hf Hf O O O O O Hf O Hf O O O Hf Hf Hf O O Hf O Hf O O O O O O B O O O B O O Mo O B Mo O O O O Mo B O O O O O O O Mo", "tags": "01010100010011000111100111110000001010000111001100110011100000001111001121211112211112222111111121111222212212222111221122211112121121122122112111111111111111111111111111", "positions_angstrom": [[1.491, 1.993, 8.867], [2.207, 4.356, 10.245], [9.067, 2.102, 5.361], [4.864, 9.205, 11.662], [9.126, 8.83, 7.518], [2.599, 6.148, 12.204], [10.117, 4.784, 8.242], [3.852, 3.66, 6.53], [1.049, 8.034, 7.585], [4.996, 8.533, 10.195], [8.272, 7.332, 5.518], [5.706, 0.946, 8.088], [7.519, 2.137, 9.805], [0.344, 10.129, 8.986], [5.2, 6.271, 7.144], [8.322, 10.027, 5.323], [3.523, 3.583, 8.09], [0.793, 0.886, 9.838], [2.802, 4.641, 11.733], [2.942, 1.558, 13.063], [8.859, 8.861, 11.753], [2.605, 4.09, 5.617], [10.39, 8.672, 8.521], [1.862, 0.401, 10.962], [9.491, 6.227, 11.806], [8.583, 2.024, 11.053], [7.642, 9.882, 11.483], [8.862, 4.921, 11.095], [1.323, 4.971, 5.992], [8.034, 4.657, 5.714], [4.728, 7.453, 6.138], [4.507, 6.543, 8.592], [7.152, 0.854, 8.839], [3.943, 8.838, 6.434], [2.56, 7.667, 10.111], [4.949, 4.838, 6.44], [9.822, 4.698, 9.803], [9.481, 3.463, 7.538], [6.614, 1.457, 5.642], [8.233, 0.871, 7.62], [0.058, 4.29, 5.252], [7.354, 10.085, 9.86], [4.447, 4.356, 11.784], [3.888, 7.894, 9.227], [1.112, 4.947, 7.62], [1.286, 8.006, 5.973], [10.029, 1.559, 10.537], [3.559, 2.277, 10.43], [4.82, 10.1, 6.008], [6.773, 6.34, 7.405], [8.8, 3.449, 11.793], [10.075, 7.723, 9.769], [9.26, 3.594, 5.921], [5.319, 1.043, 6.497], [2.66, 3.063, 9.334], [3.532, 8.597, 12.402], [3.203, 1.131, 11.517], [9.29, 6.03, 7.603], [9.034, 8.709, 5.894], [0.013, 8.662, 5.244], [8.076, 6.075, 6.521], [2.578, 8.879, 5.584], [1.52, 6.485, 5.495], [8.101, 0.973, 5.997], [6.365, 9.266, 12.266], [2.377, 7.667, 11.732], [9.938, 7.729, 11.383], [0.862, 8.107, 12.06], [3.565, 8.89, 8.013], [4.25, 2.17, 6.101], [4.532, 0.266, 11.489], [8.022, 0.865, 12.046], [6.846, 5.3, 24.098], [6.876, 4.182, 20.812], [4.134, 5.537, 24.198], [2.025, 4.411, 18.853], [5.028, 0.849, 17.803], [0.82, 9.885, 20.66], [4.418, 8.416, 16.898], [4.25, 1.634, 24.237], [8.158, 0.185, 24.24], [5.936, 6.777, 17.642], [1.841, 3.382, 20.617], [7.52, 8.492, 20.359], [7.638, 1.053, 16.896], [6.915, 7.227, 23.411], [1.351, 3.493, 22.629], [5.212, 7.25, 24.631], [10.431, 3.417, 24.217], [5.956, 7.151, 20.227], [5.302, 2.41, 15.57], [9.223, 10.128, 17.283], [0.682, 6.035, 14.452], [2.725, 9.244, 17.464], [8.164, 1.45, 21.97], [0.908, 2.784, 18.257], [9.508, 9.007, 24.033], [9.402, 3.288, 20.236], [9.252, 5.311, 20.353], [0.402, 9.128, 18.004], [8.07, 1.824, 20.005], [7.974, 7.985, 24.804], [8.261, 6.11, 22.267], [9.124, 5.037, 23.792], [5.641, 1.884, 22.804], [4.105, 4.176, 15.945], [2.664, 2.043, 23.156], [4.844, 5.324, 22.383], [9.513, 0.811, 19.116], [2.279, 4.95, 23.635], [2.928, -0.074, 24.397], [8.433, 8.941, 22.322], [6.336, 3.806, 22.65], [0.195, 1.138, 16.359], [3.968, 5.331, 19.341], [3.146, 3.072, 17.416], [10.207, 6.697, 24.277], [4.123, 8.864, 23.867], [0.686, 8.128, 19.718], [0.908, 1.488, 19.876], [4.581, 3.584, 24.712], [5.442, -0.055, 24.358], [7.969, 3.224, 23.696], [0.509, 5.607, 19.405], [2.156, 7.119, 21.114], [6.106, 4.998, 19.028], [2.434, 7.523, 18.608], [9.335, 1.729, 23.574], [7.237, 5.203, 10.822], [0.156, 0.279, 24.185], [7.363, 5.843, 15.626], [3.869, 7.253, 20.055], [6.778, 0.044, 22.732], [7.977, 7.143, 17.046], [3.729, 9.367, 19.649], [2.827, 7.277, 24.093], [1.637, 0.148, 22.664], [2.782, 0.846, 20.799], [1.243, 6.754, 22.886], [5.748, 8.698, 22.464], [0.33, 1.701, 22.02], [0.041, 5.099, 22.161], [0.785, 8.723, 23.0], [5.562, 4.067, 17.29], [2.765, 0.349, 16.042], [6.864, 5.306, 14.54], [9.41, 7.486, 20.319], [2.445, 2.875, 15.018], [8.604, 8.752, 16.04], [2.478, 2.686, 13.662], [1.787, 8.113, 15.97], [9.935, 6.53, 16.932], [6.001, 5.263, 12.236], [3.354, 9.467, 21.998], [3.337, 10.103, 20.725], [6.09, 1.975, 17.142], [2.104, 3.736, 12.859], [8.041, 8.798, 18.468], [6.746, 2.774, 18.81], [5.574, 4.797, 14.214], [1.852, 1.704, 16.739], [4.85, 7.119, 16.828], [6.924, 10.387, 20.544], [5.477, 6.837, 12.222], [7.994, 5.705, 18.757], [1.982, 5.187, 16.812], [4.261, 6.164, 16.068], [7.557, 5.286, 13.334], [2.052, 0.619, 18.31], [0.989, 6.51, 16.036]]}, "run_times": ["melt and quench of 2 cells with the learned potential PET-MAD, 64 runs (170 atoms): 2,168 to 5,358 s each on 4 vCPUs (AMD EPYC, Intel Xeon).", "r²SCAN relaxation, 128 runs (170 atoms): 112 to 1,341 s each on 16 vCPUs (AMD EPYC, Intel Xeon).", "HSE06 single point, 4 runs (170 atoms): 652 to 922 s each on 16 vCPUs (AMD EPYC, Intel Xeon)."]}